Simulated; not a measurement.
{"formula": "Li2CrP2O7", "space_group": "P2_1", "property": "magnetic ground state among collinear orders", "method": {"name": "r²SCAN+U (U = 1 eV on Cr)", "program": "dft", "known_error": "On oxides and halides with a U in our tests, it told rightly whether a magnet has a net moment or is an antiferromagnet in 158 of 184, missed measured ordered moments by 0.3 μB on average, and gave an order to 10 of 11 that really have none. Its competing phases and elements may have used any of our builds. Put on one zero, their energies agreed within 0.13 meV per atom in nine of ten, but about one magnetic run in fifty ended in another state."}, "notes": ["The moments are spins alone, and a site's is that within a sphere whose radius is about 0.4 of its atom's shortest bond.", "In our tests on oxides, the gap in r²SCAN with a U missed measured ones by 0.5 eV on average, and was about as often too wide as too narrow."], "caution": "Some of these results are doubtful; see the notes after them.", "structure": {"cell": {"a": 5.279, "b": 8.479, "c": 7.025, "beta": 110.07}, "sites": [["Li", "2a", 0.0864, 0, 0.3655], ["Li", "2a", 0.26, 0.824, 0.0988], ["Cr", "2a", 0.042, 0.1422, 0.7323], ["P", "2a", 0.3264, 0.4378, 0.0706], ["P", "2a", 0.3328, 0.3423, 0.4783], ["O", "2a", 0.1283, 0.3567, 0.8824], ["O", "2a", 0.1379, 0.4762, 0.4713], ["O", "2a", 0.2037, 0.5941, 0.1042], ["O", "2a", 0.2233, 0.1868, 0.526], ["O", "2a", 0.3323, 0.3188, 0.2511], ["O", "2a", 0.3836, 0.873, 0.383], ["O", "2a", 0.3921, 0.9532, 0.934]], "relaxed_in": "r²SCAN+U (U = 1 eV on Cr)", "starting_structure": "a calculated one from the Materials Project"}, "values": {"magnetic_order": "ferromagnetic", "kind_of_order_is_decided_in_this_method": false, "net_moment_μB_per_formula_unit": 4.0, "magnetisation_T": 0.32, "site_moments_μB": {"Cr": 3.1}, "list_of_orders": [{"order": "spins opposed in all of the Cr–Cr pairs at 5.28 Å, all at 6.56 Å and all at 7.02 Å", "energy_meV_per_magnetic_atom": -0.6}, {"order": "spins opposed in half of the Cr–Cr pairs at 5.28 Å, all at 6.56 Å and none at 7.02 Å", "energy_meV_per_magnetic_atom": -0.2}, {"order": "parallel spins", "energy_meV_per_magnetic_atom": 0}, {"order": "spins opposed in half of the Cr–Cr pairs at 5.28 Å, none at 6.56 Å and all at 7.02 Å", "energy_meV_per_magnetic_atom": 0.0}]}, "ground_state": {"method": "r²SCAN+U", "program": "dft", "energy_above_hull_meV_per_atom": 45}, "notes_on_the_results": {"notes": ["By their coarse meshes of k-points, the list's energies can be several meV off.", "The lowest orders that were compared lie within 1 meV per magnetic atom of each other, so in this method the crystal would order only below about 10 K, if at all, unless other pairs of spins couple more strongly.", "Another structure of this formula, one from the Materials Project in space group C2/c, lies 23 meV per atom below the crystal.", "The magnetic order is undecided, since the lowest states are too close to rank with confidence. One of them has opposed spins and no net moment, and the values are for another.", "No state is clearly lower than this one, of those found from 12 collinear starts. The list's distances and energies, per Cr, are from rougher runs with fewer k-points, on the structure relaxed from parallel spins. With the full k-points, and relaxed only where that promised a gain, the best other state lies 0.6 meV per Cr lower. That is so slight that parallel spins are shown by convention. The gap depends on the order: in r²SCAN+U and on the same k-points, another state, with opposed spins and no net moment, has a gap that is 0.12 eV wider. In the rougher runs, an opposed order at +0.4 meV per Cr has a gap in r²SCAN+U that is 0.18 eV wider than parallel spins'. The list leaves out further states, from +0.1 up.", "The electrons with a U may settle in several states, and this is the lowest that a search found in this cell."]}}